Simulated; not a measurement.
{"series": "Substitutes for P, and its vacancy, at the 30° Shockley partial (B core) in BP", "what_changes": "the defect", "about": "These values are gathered from the members' own records, and the series may have further members that aren't given here. A pair of members is compared in the methods that have both. The methods disagree on it if two put it in opposite orders, each by more than any stated margin, and it's otherwise too close to tell if one is within that margin. Signs are counted likewise. A percentage is null where the mean size is within the margin. Agreement between methods doesn't show that they're right.", "quantities": [{"quantity": "the binding energy at the best place found, with the Fermi level at mid-gap unless a note says otherwise, in eV (positive for attraction)", "methods_and_checks": ["Plane-wave PAW DFT, on periodic arrays of dislocations 1 to 4 nm apart. r²SCAN relaxed the structures, and the other methods are single points. This kind of calculation missed its small check against measurements. In Si, r²SCAN binds neutral O 44% and neutral B 90% more strongly than measured, and neutral Au 53% more weakly, though measurements average over sites. A weaker check of sites, mostly against images of nitride alloys, passed with 9 of 10: in eight cases in GaN, AlN and diamond (four from one experiment) r²SCAN puts the solute on the observed side of the core, as its size alone would, and in GaN it picks the dislocation that gathers more Al, but not the one that gathers more Mg. Binding energies in other hosts, and the charge levels, are unchecked."], "members": [{"member": "vacancy", "note": "Its charge is 0 at the core and −1 in the perfect crystal.", "r²SCAN": 1.53, "HSE06": 1.59, "dielectric-dependent r²SCAN hybrid": 1.58}, {"member": "B", "note": "Its charge is 0 at the core and −2 in the perfect crystal.", "r²SCAN": 0.45, "HSE06": 0.51, "dielectric-dependent r²SCAN hybrid": 0.5}, {"member": "C", "note": "Its charge is −1 at the core and −1 in the perfect crystal. Its record lists doubts.", "r²SCAN": 0.27, "HSE06": 0.27, "dielectric-dependent r²SCAN hybrid": 0.27}, {"member": "N", "r²SCAN": 0.62, "HSE06": 0.65, "dielectric-dependent r²SCAN hybrid": 0.64}, {"member": "O", "note": "Its charge is +1 at the core and 0 in the perfect crystal. Its record lists doubts.", "r²SCAN": 1.25, "HSE06": 1.43, "dielectric-dependent r²SCAN hybrid": 1.31}, {"member": "Si", "note": "Its charge is −1 at the core and −1 in the perfect crystal. Its record lists doubts.", "r²SCAN": 0.04, "HSE06": 0.04, "dielectric-dependent r²SCAN hybrid": 0.04}, {"member": "S", "note": "Its charge is +1 at the core and +1 in the perfect crystal. Its record lists doubts."}, {"member": "Ga", "note": "Its charge is 0 at the core and −1 in the perfect crystal.", "r²SCAN": 0.88, "HSE06": 0.96, "dielectric-dependent r²SCAN hybrid": 0.87}, {"member": "Ge", "note": "Its charge is −1 at the core and −1 in the perfect crystal. Its record lists doubts.", "r²SCAN": 0.15, "HSE06": 0.16, "dielectric-dependent r²SCAN hybrid": 0.15}, {"member": "As", "r²SCAN": 0.23, "HSE06": 0.24, "dielectric-dependent r²SCAN hybrid": 0.24}, {"member": "Se", "note": "Its charge is +1 at the core and +1 in the perfect crystal. Its record lists doubts.", "r²SCAN": 0.71, "HSE06": 0.71, "dielectric-dependent r²SCAN hybrid": 0.72}, {"member": "In", "note": "Its charge is 0 at the core and −1 in the perfect crystal.", "r²SCAN": 1.42, "HSE06": 1.46, "dielectric-dependent r²SCAN hybrid": 1.41}, {"member": "Sb", "r²SCAN": 0.7, "HSE06": 0.7, "dielectric-dependent r²SCAN hybrid": 0.7}, {"member": "Te", "note": "Its charge is +1 at the core and +1 in the perfect crystal. Its record lists doubts.", "r²SCAN": 1.06, "HSE06": 1.05, "dielectric-dependent r²SCAN hybrid": 1.07}, {"member": "Bi", "r²SCAN": 0.91, "HSE06": 0.9, "dielectric-dependent r²SCAN hybrid": 0.91}]}]}